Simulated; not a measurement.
{"formula": "Ba2ZnSe3", "space_group": "Pnma", "property": "effective masses", "method": {"name": "r²SCAN+rVV10 without spin–orbit coupling or phonons, as the bare bands' conductivity masses, averaged over each edge's carriers at 300 K", "program": "The DFT code and BoltzTraP2 26.3.1", "known_error": "In our tests against HSE06 with spin–orbit coupling, r²SCAN's mean masses were 8% off for the electrons of 12 semiconductors and 13% off for the holes of nine, which were mostly too light."}, "notes": ["A carrier's mass is the harmonic mean over directions.", "The distance to the next band is the least at one k-point, among the states within 0.1 eV of the edge.", "The remaining notes are on the crystal's structure and ground state.", "The gap in r²SCAN+rVV10 is typically 20 to 30% too narrow, by our tests."], "structure": {"cell": {"a": 9.105, "b": 4.402, "c": 17.648}, "sites": [["Ba", "4c", 0.0816, 0.25, 0.2121], ["Ba", "4c", 0.2505, 0.25, 0.9562], ["Zn", "4c", 0.1372, 0.25, 0.6355], ["Se", "4c", 0.1823, 0.25, 0.7731], ["Se", "4c", 0.375, 0.25, 0.5708], ["Se", "4c", 0.4934, 0.25, 0.1017]], "relaxed_in": "r²SCAN+rVV10", "starting_structure": "a calculated one from the Materials Project"}, "values": {"electron_mass_mₑ": 0.47, "electron_masses_by_direction_mₑ": {"along b": 0.25, "along a": 0.59, "along c": 1.4}, "electron_density_of_states_mass_mₑ": 0.58, "effective_density_of_conduction_states_at_300_K_per_cm3": 1.1e+19, "conduction_bottom_at": "Γ", "distance_to_the_next_conduction_band_eV": 0.0, "hole_mass_mₑ": 1.1, "hole_masses_by_direction_mₑ": {"along c": 0.82, "along a": 0.98, "along b": 2.2}, "hole_density_of_states_mass_mₑ": 1.5, "effective_density_of_valence_states_at_300_K_per_cm3": 4.5e+19, "valence_top_at": "Γ", "distance_to_the_next_valence_band_eV": 0.0}, "ground_state": {"method": "r²SCAN+rVV10", "program": "dft", "energy_above_hull_meV_per_atom": 0, "magnetic_order": "none"}, "run_times": {"this_property": ["r²SCAN+rVV10 single point with band energies, 6 runs (24 atoms, 12 k-points): from 10 s (bands at 24 k-points) to 75 s (bands at 320 k-points) on 16 vCPUs (AMD EPYC), summing to 4.6 min.", "BoltzTraP2, band interpolation and Boltzmann transport (24 atoms, 12 bands, 485 irreducible k-points): 10 s on 4 vCPUs (AMD EPYC).", "Together these used 74 vCPU-minutes."]}}